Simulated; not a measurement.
{"formula": "Sr2NiCuSb2", "space_group": "P-6m2", "property": "phonon-limited electrical resistivity", "method": {"name": "Harmonic phonons and their coupling to the electrons by linear response in r²SCAN, without spin–orbit coupling, and then the Boltzmann equation, whose result our own script scales to the converged plasma energy", "program": "dft", "known_error": "In our tests it gave 0.35 to 1.6 times the measured resistivities of 37 compounds, and typically 0.85 times."}, "notes": ["The mesh of phonons stands for a supercell 13 Å wide. The electrons' smearing of 0.4 eV, with which the phonons were calculated, can hide a weak charge-density wave. For the sums over the Fermi surface, the phonons and their coupling were interpolated onto a much denser mesh.", "The resistivity that is given without an axis is the inverse of the conductivity's mean over directions, the mean free path is a mean too, and the plasma energy a root mean square.", "In our tests on 20 superconductors, λ in r²SCAN was typically 1.5 times the value inferred from experiment."], "caution": "Some of these results are doubtful; see the notes after them.", "structure": {"cell": {"a": 4.389, "c": 9.119}, "sites": [["Sr", "2g", 0, 0, 0.2468], ["Ni", "1c", "1/3", "2/3", 0], ["Cu", "1f", "2/3", "1/3", 0.5], ["Sb", "1d", "1/3", "2/3", 0.5], ["Sb", "1e", "2/3", "1/3", 0]], "relaxed_in": "r²SCAN+rVV10", "starting_structure": "a calculated one from the Open Quantum Materials Database"}, "values": {"resistivity_300K_microohm_cm": 24, "resistivity_by_axis_300K_microohm_cm": {"a": 16, "c": 790}, "resistivity_rise_300K_percent_per_K": 0.35, "resistivity_77K_microohm_cm": 4.3, "resistivity_of_8nm_wire_along_best_of_three_axes_300K_microohm_cm": 29, "current_weighted_mean_free_path_300K_nm": 11, "drude_lifetime_300K_fs": 21, "electronic_thermal_conductivity_by_wiedemann_franz_300K_W_per_m_K": 30, "plasma_energy_eV": 3.1, "plasma_energy_by_axis_eV": {"a": 3.8, "c": 0.55}, "root_mean_square_fermi_speed_1e6_m_per_s": 0.47, "states_of_both_spins_at_fermi_level_per_eV_per_atom": 0.43, "electron_phonon_coupling_lambda": 0.2, "transport_electron_phonon_coupling": 0.21, "phonon_energy_below_which_half_of_the_transport_coupling_lies_meV": 13, "phonon_energy_below_which_half_of_the_resistivity_at_77K_lies_meV": 13}, "ground_state": {"method": "r²SCAN+rVV10", "program": "dft", "energy_above_hull_meV_per_atom": 40, "magnetic_order": "none"}, "notes_on_the_results": {"notes": ["The values aren't for the structure given, but for the one to which it relaxes again in r²SCAN without dispersion forces, where its volume is 1.6% larger.", "The density of states is averaged over much less than 0.1 eV, and a mean over that range differs from it.", "In μΩ cm, the resistivity is 1207 times the transport coupling, λ_tr, over the square of the plasma energy in eV, times 0.97 for how fully 300 K excites the phonons, and times 0.97 for the rest: the current favours the states that scatter least, and the bands change within kT of the Fermi level. The rise with temperature and the value at 77 K are by Ziman's formula, which at 77 K lay 10 to 80% above the full Boltzmann equation in our tests.", "The wire is a square one along a, the best of three directions at right angles, whose walls scatter every electron diffusely. Wires in other directions may differ: in our two tests on cubic metals, they gave up to 7% more in NiAl, and about twice as much in ReO₃.", "The mean free path isn't scaled to the converged plasma energy, and its convergence with the mesh for the Fermi surface wasn't checked. With an eighth of the points on the mesh for the Fermi surface, the resistivity comes out 3% lower, and changes by up to 3% along single directions, and the wire's differs by 2%. The full mesh's density of states is within 3% of the converged one. The phonons' own mesh wasn't refined. At q = (0.5, 0, 0) and q = (0.5, 0, 0.5) in the reciprocal axes of the cell that is given, where a distortion would double the primitive cell, the phonons are merely interpolated, so an instability there could be missed."]}, "run_times": {"this_property": ["r²SCAN single point, 2 runs (6 atoms): 19 s (81 k-points) and 32 s (726 k-points) on 4 vCPUs (Intel Xeon).", "r²SCAN relaxation (6 atoms, 324 k-points, 5 steps): 30 s on 4 vCPUs (Intel Xeon).", "r²SCAN relaxation (6 atoms, 726 k-points, 4 steps): 13 s on 16 vCPUs (Intel Xeon).", "r²SCAN DFPT electron–phonon coupling with its ground state, Boltzmann resistivity and Eliashberg equations (6 atoms, 486 k-points, 18-point q-mesh, 3,888-point fine k- and q-mesh): 14 min on 60 vCPUs (Intel Xeon).", "Together these used 14 vCPU-hours."]}}